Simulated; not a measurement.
{"formula": "Sr4CuGa3", "space_group": "Pmm2", "property": "plasma frequency and Fermi velocity", "method": {"name": "r²SCAN", "program": "Our DFT code and BoltzTraP2 26.3.1", "known_error": "In our tests on 28 metals, its plasma frequencies missed the measured ones by 13% in the median and were mostly too high, most of all in the magnets Fe and FeSn, at 1.7 and 2.6 times the measured."}, "notes": ["BoltzTraP2 interpolated the bands from 990 irreducible k-points. The sums over the Fermi surface are at 300 K, without spin–orbit coupling. The plasma frequency is Drude's, unscreened. All electrons are taken to have one mean free path λ, which isn't calculated. Correlations that make electrons heavier are left out."], "values": {"plasma_frequency_eV": 2.76, "rms_fermi_velocity_1e5_m_per_s": 3.42, "resistivity_times_mean_free_path_1e-16_ohm_m2": 23.8, "lowest_plasma_frequency_eV": 1.6, "highest_plasma_frequency_eV": 3.4, "resistivity_times_mean_free_path_along_best_axis_1e-16_ohm_m2": 16.5, "resistivity_times_mean_free_path_along_worst_axis_1e-16_ohm_m2": 73.0}, "structure": {"cell": {"a": 4.423, "b": 4.868, "c": 11.329}, "sites": [["Sr", "1a", 0, 0, 0], ["Sr", "1b", 0, 0.5, 0.4973], ["Sr", "1c", 0.5, 0, 0.7145], ["Sr", "1d", 0.5, 0.5, 0.2135], ["Cu", "1a", 0, 0, 0.312], ["Ga", "1b", 0, 0.5, 0.7971], ["Ga", "1c", 0.5, 0, 0.4016], ["Ga", "1d", 0.5, 0.5, 0.9175]], "relaxed_in": "r²SCAN", "starting_structure": "a calculated one from the Alexandria database"}, "ground_state": {"method": "r²SCAN", "program": "our DFT code", "energy_above_hull_meV_per_atom": 43, "magnetic_order": "none"}, "repeats": [{"of": "a sum over the Fermi surface", "report": ["Fermi surface at 300 K, on the structure that our DFT code relaxed, by BoltzTraP2 on VASP's bands in r²SCAN without spin–orbit coupling.", "The plasma frequency is 3.31 eV along a, 2.95 along b and 1.58 along c, with a root mean square of 2.72. The root-mean-square velocity is 3.36 × 10⁵ m/s. On its own k-mesh and at 300 K, this sum has 0.77 states per eV and atom at the Fermi level.", "With one mean free path for all electrons, the resistivity times that path is 17.0 × 10⁻¹⁶ Ω m² along a, 19.5 along b and 72.0 along c, with a harmonic mean of 24.2.", "Each run chooses its own uniform k-mesh, which here has 2,340 points, so part of any difference from another run may be the mesh's."], "run_times": {"this_calculation": ["BoltzTraP2, band interpolation and Boltzmann transport, 3 runs (8 atoms, 7 bands): from 3 s (64 irreducible k-points) to 4 s (392 irreducible k-points) on 4 vCPUs (Intel Xeon), summing to 10 s."]}}], "notes_on_the_results": {"notes": ["The plasma frequency is 3.40 eV along a, 2.96 along b and 1.60 along c, with a root mean square of 2.76. On their own k-mesh, these sums have 0.76 states per eV and atom at the Fermi level.", "The resistivity times λ is 16.5 × 10⁻¹⁶ Ω m² along a, 19.4 along b and 73.0 along c, with a harmonic mean of 23.8."]}, "run_times": {"this_property": ["Our DFT code, r²SCAN single point with band energies (8 atoms, 192 k-points, bands at 64 k-points): 42 s on 4 vCPUs (AMD EPYC).", "Our DFT code, r²SCAN single point with band energies, 6 runs (8 atoms, 192 k-points): from 14 s (bands at 162 k-points) to 44 s (bands at 990 k-points) on 16 vCPUs (AMD EPYC), summing to 2.5 min.", "BoltzTraP2, band interpolation and Boltzmann transport, 4 runs (8 atoms, 7 bands): from 2 s (64 irreducible k-points) to 6 s (990 irreducible k-points) on 4 vCPUs (Intel Xeon), summing to 13 s.", "Together these used 43 vCPU-minutes."]}}